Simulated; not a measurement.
{"series": "Selective deposition: Hf(OiPr)₄ [tetraisopropoxohafnium], with no inhibitor, on two surfaces. The first is each member in turn, and the second is amorphous SiO₂ with 4.1 OH per nm²", "what_changes": "the first surface", "about": "These values are gathered from the members' own records, and the series may have further members that aren't given here. A pair of members is compared in the methods that have both. The methods disagree on it if two put it in opposite orders, each by more than any stated margin, and it's otherwise too close to tell if one is within that margin. Signs are counted likewise. A percentage is null where the mean size is within the margin. Agreement between methods doesn't show that they're right.", "quantities": [{"quantity": "log₁₀ of the precursor's uptake on the first surface over that on the second, at 250 °C", "methods_and_checks": ["Plane-wave PAW DFT, on periodic slabs. Learned potentials quenched any glass and proposed the poses and paths, and r²SCAN+rVV10 refined the lowest, so it gives the structures, bond lengths and charges. The other functionals' energies are single points on those structures, with hybrids only where the slab has a gap. A lower pose or path may exist, and only a few sorts of first reaction were searched. Rates are by transition-state theory, with the precursor at 10 Pa, and some vibrations only estimated. They can't exceed the collisions, so methods that reach that limit agree whatever their barriers. The precursor's uptake is how often an empty site gains it for at least a second. Where the bound molecule stays that long, every collision is assumed to count, less any that a calculated saddle before that state turns back. Otherwise it's the collisions times the chance of its likeliest reaction that leaves its central atom there. It has a range where a product can fall back or carry that atom off, or where the whole molecule, if it ignored its neighbours, would fill most sites but leaves within a second, as the further step that uses that state up takes a second or no time. Where r²SCAN+rVV10 has a by-product leave within that second, its calculated exit is the further step, and gives no range. A method that gives a member such a range has no value for it, so the tallies leave it out, and can overstate the agreement. An H that splits off on a metal is assumed not to return. rev-vdW-DF2 and optB88-vdW are close kin, so their agreement shows little. A star marks what is bound to the surface, and ·H a molecule or ligand that has taken up a hydrogen. This method's transition states missed our check against measurements: r²SCAN+rVV10 put 18 of 19, mostly of small molecules on silicon and metals, lower against the gas than experiments do, and was off by 0.38 eV on average (76% of their mean size, or 3.7 decades in a rate at 250 °C), and rev-vdW-DF2 by 0.30 eV (59%). A second check judged r²SCAN+rVV10's mean errors by pass marks that we fixed beforehand. Its measurements are mostly of small molecules, and its desorptions mostly of weakly bound ones, near 200 K. The 55 free-energy barriers to desorption from metals were 22% off, mostly too high, which passes, but is no better than guessing one value for all (rev-vdW-DF2 was 30% off, mostly too low, and misses). Without Au and Ag r²SCAN+rVV10's error is 32%, which would miss. The 31 on bare oxides and graphite were 18% off, which passes (rev-vdW-DF2 was 29% off, and misses). The 20 prefactors of desorption were 1.5 decades off, mostly too high, which only just passes, but is no better than guessing one value for all. The 16 free-energy barriers to a first reaction on metals were 26% off, mostly too low, which misses (rev-vdW-DF2 was 26% off, mostly too low, and misses). The 14 free-energy barriers to a layer's decomposition on metals were 51% off, mostly too high, which misses, and is no better than guessing one value for all (rev-vdW-DF2 was 50% off, and misses). The worst was four times too high, in a perfect layer that left its fragments no free site, and 3 more layers gave no value. The 10 chances that a precursor reacts at a collision were 4.2 decades off, too high in 8, which misses, and is no better than guessing one value for all (rev-vdW-DF2 was 4.0 decades off, too high in 8, and misses). About half of those references are our estimates from the dose that saturates a face, whereas the calculation is for its best site. The 12 chances that H₂ or CH₄ reacts at a collision with a metal were 1.6 decades off, too high in 12, which passes (rev-vdW-DF2 was 1.0 decades off, too high in 10, and passes). The 43 full layers' densities were 27% off, which misses. On metals the outcome was right for 42 of 43 molecules that react on heating, and 18 of 27 that leave whole, which misses. Another 5 of its slowest cases hadn't ended. No rate was checked for a precursor of Mo, Ru or Hf, on a native oxide, or for any precursor on a layer. Such calculations failed our test of whether they predict a measured selectivity. A kinetic rule, which we fixed beforehand, turned their energies into a call of growth on one surface, on the other, or with no selectivity. It was right for 22 of 50 published cases (44%), where always saying “no selectivity” is right for 25. Of the 25 selective cases it got 6 and had 3 backwards, and it called 9 of the other 25 selective. Where all the functionals agreed it was right for 19 of 38. On 24 further cases it got 11, as does that same guess. This tests the slabs, the energies and that rule together, and says nothing of any one energy's accuracy. The simpler comparisons of rates that are given here weren't tested themselves, and neither they nor the methods' agreement should be read as a forecast of whether or where a film grows. Each surface is one small, ideal patch, which is taken to stay as it is. A rate is that of the most reactive site that was found, however scarce, so a face with few such sites can seem as reactive as one with many. Steps, grain boundaries, dirt, later reactions, the precursor's decomposition in the gas and the growth of nuclei are left out, so a ratio of first steps' rates isn't a film's selectivity."], "members": [{"member": "Cu₂O(100) with 5.6 bridging OH per nm² (a model of copper's native oxide)", "note": "By r²SCAN+rVV10, on oxidised Cu the precursor is taken up by reacting (O–H* + Hf(OiPr)₄ → O–Hf(OiPr)₃* + iPrOH), at about 10^4 s⁻¹. On SiO₂ the precursor is taken up by reacting (O–H* + Hf(OiPr)₄ → O–Hf(OiPr)₃* + iPrOH), at about 10^4 s⁻¹. Its calculated uptake is within tenfold on the two by all 4 methods. It's over 1 s⁻¹ on both by all 4 methods. Its binding on oxidised Cu has these doubts. The bound molecule comes within 2.5 Å of its periodic image, so its energy includes that contact. The face has rearranged under the bound molecule, in that 1 of its Cu–O bonds parted. The binding includes that, and no barrier to it was searched for. Its reaction on oxidised Cu has these doubts. On its path the molecule comes near its periodic image, so the values include that contact. Its reaction on SiO₂ has these doubts. Another proposed path, which might be lower, came to nothing in DFT.", "r²SCAN+rVV10": 0.0, "rev-vdW-DF2": 0.0, "optB88-vdW": 0.0, "HSE06-D3(BJ)": 0.0}, {"member": "Si(100)-(2×1), with one H on each dimer atom", "note": "By r²SCAN+rVV10, on H-terminated Si the precursor is taken up by reacting (Si–H* + Hf(OiPr)₄ → Si–Hf(OiPr)₃* + iPrOH), at about 10^-7 s⁻¹, or at about 10^-6 s⁻¹ if the product of another path (Hf(OiPr)₄ → HfC₁₂H₂₈O₄(H)*, with what it took from the face in brackets), which can fall back, is used up at once. On SiO₂ the precursor is taken up by reacting (O–H* + Hf(OiPr)₄ → O–Hf(OiPr)₃* + iPrOH), at about 10^4 s⁻¹. Its calculated uptake is at least tenfold faster on SiO₂ by all 5 methods. Its reaction on SiO₂ has these doubts. Another proposed path, which might be lower, came to nothing in DFT. Our H-terminated Si(100) is taken to keep all its H, but a dimer's loss of H₂ costs only 2.2 eV on average in r²SCAN+rVV10. So a hot face has some bare dimers, whose reactions are left out, and can outweigh those that are given.", "rev-vdW-DF2": -10.9, "HSE06-D3(BJ)": -8.8}, {"member": "TiN(111), with a full layer of O in the places of the next N, and H on one O in three", "note": "By r²SCAN+rVV10, on oxidised TiN the precursor binds by 2.9 eV and stays, and is assumed to be taken up at every collision, which is an upper limit, as any barrier on its way in is left out. On SiO₂ the precursor is taken up by reacting (O–H* + Hf(OiPr)₄ → O–Hf(OiPr)₃* + iPrOH), at about 10^4 s⁻¹. Its calculated uptake is within tenfold on the two by all 3 methods. It's over 1 s⁻¹ on both by all 3 methods. Its reaction on SiO₂ has these doubts. Another proposed path, which might be lower, came to nothing in DFT. Our oxidised TiN ends in a closed, ordered layer, in which each O is bonded to three Ti, with no terminal OH or open Ti. In r²SCAN+rVV10 at 250 °C, eight inhibitors reacted 3 to 26 decades more slowly on it than on our amorphous TiO₂, so a real, disordered oxide on TiN may be far more reactive.", "r²SCAN+rVV10": 0.0, "rev-vdW-DF2": 0.0, "optB88-vdW": 0.0}, {"member": "a disordered RuO₂ layer on Ru(0001), with 3.8 OH per nm² (a model of ruthenium's native oxide)", "note": "By r²SCAN+rVV10, on oxidised Ru the precursor binds by 3.0 eV and stays, and is assumed to be taken up at every collision, which is an upper limit, as any barrier on its way in is left out. On oxidised Ru the face has to rearrange to reach its bound state. On SiO₂ the precursor is taken up by reacting (O–H* + Hf(OiPr)₄ → O–Hf(OiPr)₃* + iPrOH), at about 10^4 s⁻¹. Its calculated uptake is within tenfold on the two by all 3 methods. It's over 1 s⁻¹ on both by all 3 methods. Its binding on oxidised Ru has these doubts. The face has rearranged under the bound molecule, in that 1 of its Ru–O bonds parted. The binding includes that, and no barrier to it was searched for. In r²SCAN+rVV10 the sizes of the face's moments grow by 4 μB in all under the bound molecule, and the binding includes that change. Its reaction on SiO₂ has these doubts. Another proposed path, which might be lower, came to nothing in DFT.", "r²SCAN+rVV10": 0.0, "rev-vdW-DF2": 0.0, "optB88-vdW": 0.0}, {"member": "amorphous MoO₃ with 4.1 OH per nm² (a model of molybdenum's native oxide)", "note": "By r²SCAN+rVV10, on oxidised Mo the precursor is taken up by reacting (O–H* + Hf(OiPr)₄ → O–Hf(OiPr)₃* + iPrOH), at about 10^4 s⁻¹. On oxidised Mo DFT didn't search for a barrier on the way to that path's start, so the rate may be too high. On SiO₂ the precursor is taken up by reacting (O–H* + Hf(OiPr)₄ → O–Hf(OiPr)₃* + iPrOH), at about 10^4 s⁻¹. Its calculated uptake is within tenfold on the two by all 4 methods. It's over 1 s⁻¹ on both by all 4 methods. Its binding on oxidised Mo has these doubts. The face has rearranged under the bound molecule, in that 1 of its Mo–O bonds parted. The binding includes that, and no barrier to it was searched for. D3's coefficients for Mo switch near these structures, by a step of about 0.18 eV for each such atom, so HSE06-D3(BJ)'s values are less sure. Its reaction on SiO₂ has these doubts. Another proposed path, which might be lower, came to nothing in DFT.", "r²SCAN+rVV10": 0.0, "rev-vdW-DF2": 0.0, "optB88-vdW": 0.0, "HSE06-D3(BJ)": 0.0}, {"member": "amorphous Si₃N₄ with 4.3 NH₂ and 4.3 NH per nm²", "note": "By r²SCAN+rVV10, on Si₃N₄ the precursor is taken up by reacting (N–H* + Hf(OiPr)₄ → N–Hf(OiPr)₃* + iPrOH), at about 10^4 s⁻¹. On SiO₂ the precursor is taken up by reacting (O–H* + Hf(OiPr)₄ → O–Hf(OiPr)₃* + iPrOH), at about 10^4 s⁻¹. Its calculated uptake is within tenfold on the two by r²SCAN+rVV10, optB88-vdW, HSE06-D3(BJ) and ωB97M-V, but at least tenfold faster on SiO₂ by rev-vdW-DF2. It's over 1 s⁻¹ on both by all 5 methods. Its reaction on SiO₂ has these doubts. Another proposed path, which might be lower, came to nothing in DFT.", "r²SCAN+rVV10": 0.0, "rev-vdW-DF2": -1.6, "optB88-vdW": 0.0, "HSE06-D3(BJ)": 0.0, "ωB97M-V": 0.0}, {"member": "amorphous WO₃ with 4.1 OH per nm² (a model of tungsten's native oxide)", "note": "By r²SCAN+rVV10, on oxidised W the precursor is taken up by reacting (O–H* + Hf(OiPr)₄ → O–Hf(OiPr)₃* + iPrOH), at about 10^4 s⁻¹. On oxidised W DFT didn't search for a barrier on the way to that path's start, so the rate may be too high. On SiO₂ the precursor is taken up by reacting (O–H* + Hf(OiPr)₄ → O–Hf(OiPr)₃* + iPrOH), at about 10^4 s⁻¹. Its calculated uptake is within tenfold on the two by all 5 methods. It's over 1 s⁻¹ on both by all 5 methods. Its binding on oxidised W has these doubts. D3's coefficients for W switch near these structures, by a step of about 0.13 eV for each such atom, so HSE06-D3(BJ)'s values are less sure. Its reaction on oxidised W has these doubts. Bonds other than its own changed too, and the energies include that. Its reaction on SiO₂ has these doubts. Another proposed path, which might be lower, came to nothing in DFT.", "r²SCAN+rVV10": 0.0, "rev-vdW-DF2": 0.0, "optB88-vdW": 0.0, "HSE06-D3(BJ)": 0.0, "ωB97M-V": 0.0}, {"member": "bare C54-TiSi₂(001)", "note": "By r²SCAN+rVV10, on TiSi₂(001) the precursor binds by 4.2 eV and stays, and is assumed to be taken up at every collision, which is an upper limit, as any barrier on its way in is left out. On TiSi₂(001) the face has to rearrange to reach its bound state. On SiO₂ the precursor is taken up by reacting (O–H* + Hf(OiPr)₄ → O–Hf(OiPr)₃* + iPrOH), at about 10^4 s⁻¹. Its calculated uptake is within tenfold on the two by all 3 methods. It's over 1 s⁻¹ on both by all 3 methods. Its binding on TiSi₂(001) has these doubts. The face has rearranged under the bound molecule, in that 3 of its Si–Si bonds parted. The binding includes that, and no barrier to it was searched for. Its reaction on SiO₂ has these doubts. Another proposed path, which might be lower, came to nothing in DFT.", "r²SCAN+rVV10": 0.0, "rev-vdW-DF2": 0.0, "optB88-vdW": 0.0}, {"member": "bare Co(0001)", "note": "By r²SCAN+rVV10, on Co(0001) the precursor binds by 2.6 eV and stays, and is assumed to be taken up at every collision, which is an upper limit, as any barrier on its way in is left out. On SiO₂ the precursor is taken up by reacting (O–H* + Hf(OiPr)₄ → O–Hf(OiPr)₃* + iPrOH), at about 10^4 s⁻¹. Its calculated uptake is within tenfold on the two by all 3 methods. It's over 1 s⁻¹ on both by all 3 methods. Its reaction on SiO₂ has these doubts. Another proposed path, which might be lower, came to nothing in DFT.", "r²SCAN+rVV10": 0.0, "rev-vdW-DF2": 0.0, "optB88-vdW": 0.0}, {"member": "bare Cu(111)", "note": "By r²SCAN+rVV10, on Cu(111) the precursor is taken up by reacting (Hf(OiPr)₄ → C₁₂H₂₇HfO₄* + H*, by C–H scission), at about 10^4 s⁻¹. On Cu(111) that holds only if the H that it loses doesn't return, which is unlikely unless it reacts further, as the step is uphill in free energy even with that H gone as H₂. On SiO₂ the precursor is taken up by reacting (O–H* + Hf(OiPr)₄ → O–Hf(OiPr)₃* + iPrOH), at about 10^4 s⁻¹. Its calculated uptake is within tenfold on the two by r²SCAN+rVV10 and optB88-vdW, but left undecided between the two by rev-vdW-DF2. It's over 1 s⁻¹ on both by all 3 methods. Its reaction on SiO₂ has these doubts. Another proposed path, which might be lower, came to nothing in DFT.", "r²SCAN+rVV10": 0.0, "optB88-vdW": -0.1}, {"member": "bare Mo(110)", "note": "By r²SCAN+rVV10, on Mo(110) the precursor binds by 3.7 eV and stays, and is assumed to be taken up at every collision, which is an upper limit, as any barrier on its way in is left out. On SiO₂ the precursor is taken up by reacting (O–H* + Hf(OiPr)₄ → O–Hf(OiPr)₃* + iPrOH), at about 10^4 s⁻¹. Its calculated uptake is within tenfold on the two by all 3 methods. It's over 1 s⁻¹ on both by all 3 methods. Its reaction on SiO₂ has these doubts. Another proposed path, which might be lower, came to nothing in DFT.", "r²SCAN+rVV10": 0.0, "rev-vdW-DF2": 0.0, "optB88-vdW": 0.0}, {"member": "bare Pt(111)", "note": "By r²SCAN+rVV10, on Pt(111) the precursor binds by 3.0 eV and stays, and is assumed to be taken up at every collision, which is an upper limit, as any barrier on its way in is left out. On SiO₂ the precursor is taken up by reacting (O–H* + Hf(OiPr)₄ → O–Hf(OiPr)₃* + iPrOH), at about 10^4 s⁻¹. Its calculated uptake is within tenfold on the two by all 3 methods. It's over 1 s⁻¹ on both by all 3 methods. Its binding on Pt(111) has these doubts. The program warned of the electronic state or energy of the bound molecule (unconfirmed nonmagnetic state). Its reaction on SiO₂ has these doubts. Another proposed path, which might be lower, came to nothing in DFT.", "r²SCAN+rVV10": 0.0, "rev-vdW-DF2": 0.0, "optB88-vdW": 0.0}, {"member": "bare TiN(100)", "note": "By r²SCAN+rVV10, on TiN(100) the precursor binds by 4.1 eV and stays, and is assumed to be taken up at every collision, which is an upper limit, as any barrier on its way in is left out. On SiO₂ the precursor is taken up by reacting (O–H* + Hf(OiPr)₄ → O–Hf(OiPr)₃* + iPrOH), at about 10^4 s⁻¹. Its calculated uptake is within tenfold on the two by all 3 methods. It's over 1 s⁻¹ on both by all 3 methods. Its reaction on SiO₂ has these doubts. Another proposed path, which might be lower, came to nothing in DFT.", "r²SCAN+rVV10": 0.0, "rev-vdW-DF2": 0.0, "optB88-vdW": 0.0}, {"member": "bare W(110)", "note": "By r²SCAN+rVV10, on W(110) the precursor binds by 4.0 eV and stays, and is assumed to be taken up at every collision, which is an upper limit, as any barrier on its way in is left out. On SiO₂ the precursor is taken up by reacting (O–H* + Hf(OiPr)₄ → O–Hf(OiPr)₃* + iPrOH), at about 10^4 s⁻¹. Its calculated uptake is within tenfold on the two by all 3 methods. It's over 1 s⁻¹ on both by all 3 methods. Its reaction on SiO₂ has these doubts. Another proposed path, which might be lower, came to nothing in DFT.", "r²SCAN+rVV10": 0.0, "rev-vdW-DF2": 0.0, "optB88-vdW": 0.0}, {"member": "bare cubic TaN(100), distorted", "note": "By r²SCAN+rVV10, on TaN(100) the precursor binds by 4.9 eV and stays, and is assumed to be taken up at every collision, which is an upper limit, as any barrier on its way in is left out. On SiO₂ the precursor is taken up by reacting (O–H* + Hf(OiPr)₄ → O–Hf(OiPr)₃* + iPrOH), at about 10^4 s⁻¹. Its calculated uptake is within tenfold on the two by all 3 methods. It's over 1 s⁻¹ on both by all 3 methods. Its reaction on SiO₂ has these doubts. Another proposed path, which might be lower, came to nothing in DFT. Our TaN(100) has only three planes, which may be too few. ", "r²SCAN+rVV10": 0.0, "rev-vdW-DF2": 0.0, "optB88-vdW": 0.0}, {"member": "wurtzite CoO(0001) with 5.7 bridging OH per nm² (a model of cobalt's native oxide)", "note": "By r²SCAN+rVV10, on oxidised Co the precursor binds by 3.0 eV and stays, and is assumed to be taken up at every collision, which is an upper limit, as any barrier on its way in is left out. On oxidised Co the face has to rearrange to reach its bound state. On SiO₂ the precursor is taken up by reacting (O–H* + Hf(OiPr)₄ → O–Hf(OiPr)₃* + iPrOH), at about 10^4 s⁻¹. Its calculated uptake is within tenfold on the two by all 4 methods. It's over 1 s⁻¹ on both by all 4 methods. Its binding on oxidised Co has these doubts. The face has rearranged under the bound molecule, in that 2 of its Co–O bonds parted. The binding includes that, and no barrier to it was searched for. Its reaction on SiO₂ has these doubts. Another proposed path, which might be lower, came to nothing in DFT. On the cobalt oxide, rev-vdW-DF2 and optB88-vdW nearly close the slab's gap (to 0.1 and 0.2 eV, against 0.9 in r²SCAN+rVV10 and 2.6 in HSE06-D3(BJ)), so their values there deserve less trust. For two layers' loss by heat they put the products 0.4 to 1.1 eV (18 to 36%) below r²SCAN+rVV10's, where HSE06-D3(BJ) put them 0.3 eV above.", "r²SCAN+rVV10": 0.0, "rev-vdW-DF2": 0.0, "optB88-vdW": 0.0, "HSE06-D3(BJ)": 0.0}], "agreement": {"margin": 1.0, "all methods": {"on_each_member's_sign": {"agree": 1, "disagree": 0, "too_close_to_tell": 15}, "on_each_pair's_order": {"agree": 5, "disagree": 0, "too_close_to_tell": 105}}, "rev-vdW-DF2 against r²SCAN+rVV10": {"on_each_member's_sign": {"agree": 0, "disagree": 0, "too_close_to_tell": 14}, "on_each_pair's_order": {"agree": 0, "disagree": 0, "too_close_to_tell": 91}, "mean_difference": -0.114, "mean_absolute_difference_as_percent_of_the_mean_size": null, "mean_absolute_difference_in_changes_between_members_as_percent_of_their_mean_size": null}, "optB88-vdW against r²SCAN+rVV10": {"on_each_member's_sign": {"agree": 0, "disagree": 0, "too_close_to_tell": 15}, "on_each_pair's_order": {"agree": 0, "disagree": 0, "too_close_to_tell": 105}, "mean_difference": -0.00667, "mean_absolute_difference_as_percent_of_the_mean_size": null, "mean_absolute_difference_in_changes_between_members_as_percent_of_their_mean_size": null}, "HSE06-D3(BJ) against r²SCAN+rVV10": {"on_each_member's_sign": {"agree": 0, "disagree": 0, "too_close_to_tell": 5}, "on_each_pair's_order": {"agree": 0, "disagree": 0, "too_close_to_tell": 10}, "mean_difference": 0.0, "mean_absolute_difference_as_percent_of_the_mean_size": null, "mean_absolute_difference_in_changes_between_members_as_percent_of_their_mean_size": null}, "ωB97M-V against r²SCAN+rVV10": {"on_each_member's_sign": {"agree": 0, "disagree": 0, "too_close_to_tell": 2}, "on_each_pair's_order": {"agree": 0, "disagree": 0, "too_close_to_tell": 1}, "mean_difference": 0.0, "mean_absolute_difference_as_percent_of_the_mean_size": null, "mean_absolute_difference_in_changes_between_members_as_percent_of_their_mean_size": null}}}, {"quantity": "the precursor's binding energy on the first clean surface less that on the second, in eV, which is negative where the first binds it more strongly", "methods_and_checks": ["Plane-wave PAW DFT, on periodic slabs. Learned potentials quenched any glass and proposed the poses and paths, and r²SCAN+rVV10 refined the lowest, so it gives the structures, bond lengths and charges. The other functionals' energies are single points on those structures, with hybrids only where the slab has a gap. A lower pose or path may exist, and only a few sorts of first reaction were searched. This method's transition states missed our check against measurements: r²SCAN+rVV10 put 18 of 19, mostly of small molecules on silicon and metals, lower against the gas than experiments do, and was off by 0.38 eV on average (76% of their mean size, or 3.7 decades in a rate at 250 °C), and rev-vdW-DF2 by 0.30 eV (59%). A second check judged r²SCAN+rVV10's mean errors by pass marks that we fixed beforehand. Its measurements are mostly of small molecules, and its desorptions mostly of weakly bound ones, near 200 K. The 55 free-energy barriers to desorption from metals were 22% off, mostly too high, which passes, but is no better than guessing one value for all (rev-vdW-DF2 was 30% off, mostly too low, and misses). Without Au and Ag r²SCAN+rVV10's error is 32%, which would miss. The 31 on bare oxides and graphite were 18% off, which passes (rev-vdW-DF2 was 29% off, and misses). The 20 prefactors of desorption were 1.5 decades off, mostly too high, which only just passes, but is no better than guessing one value for all. The 16 free-energy barriers to a first reaction on metals were 26% off, mostly too low, which misses (rev-vdW-DF2 was 26% off, mostly too low, and misses). The 14 free-energy barriers to a layer's decomposition on metals were 51% off, mostly too high, which misses, and is no better than guessing one value for all (rev-vdW-DF2 was 50% off, and misses). The worst was four times too high, in a perfect layer that left its fragments no free site, and 3 more layers gave no value. The 10 chances that a precursor reacts at a collision were 4.2 decades off, too high in 8, which misses, and is no better than guessing one value for all (rev-vdW-DF2 was 4.0 decades off, too high in 8, and misses). About half of those references are our estimates from the dose that saturates a face, whereas the calculation is for its best site. The 12 chances that H₂ or CH₄ reacts at a collision with a metal were 1.6 decades off, too high in 12, which passes (rev-vdW-DF2 was 1.0 decades off, too high in 10, and passes). The 43 full layers' densities were 27% off, which misses. On metals the outcome was right for 42 of 43 molecules that react on heating, and 18 of 27 that leave whole, which misses. Another 5 of its slowest cases hadn't ended. No rate was checked for a precursor of Mo, Ru or Hf, on a native oxide, or for any precursor on a layer. These are calculated steps on ideal slabs, and no forecast of whether or where a film grows, even where the methods agree. A rule that we built on such steps called 22 of 50 published cases of selective deposition rightly (44%), where always saying “no selectivity” gets 25."], "members": [{"member": "Cu₂O(100) with 5.6 bridging OH per nm² (a model of copper's native oxide)", "note": "Its binding on oxidised Cu has these doubts. The bound molecule comes within 2.5 Å of its periodic image, so its energy includes that contact. The face has rearranged under the bound molecule, in that 1 of its Cu–O bonds parted. The binding includes that, and no barrier to it was searched for.", "r²SCAN+rVV10": -0.27, "rev-vdW-DF2": 0.13, "optB88-vdW": 0.09, "HSE06-D3(BJ)": -0.04}, {"member": "Si(100)-(2×1), with one H on each dimer atom", "note": "Our H-terminated Si(100) is taken to keep all its H, but a dimer's loss of H₂ costs only 2.2 eV on average in r²SCAN+rVV10. So a hot face has some bare dimers, whose reactions are left out, and can outweigh those that are given.", "r²SCAN+rVV10": 0.93, "rev-vdW-DF2": 0.75, "optB88-vdW": 0.87, "HSE06-D3(BJ)": 0.76, "ωB97M-V": 0.72}, {"member": "TiN(111), with a full layer of O in the places of the next N, and H on one O in three", "note": "Our oxidised TiN ends in a closed, ordered layer, in which each O is bonded to three Ti, with no terminal OH or open Ti. In r²SCAN+rVV10 at 250 °C, eight inhibitors reacted 3 to 26 decades more slowly on it than on our amorphous TiO₂, so a real, disordered oxide on TiN may be far more reactive.", "r²SCAN+rVV10": -1.18, "rev-vdW-DF2": -1.05, "optB88-vdW": -1.05}, {"member": "a disordered RuO₂ layer on Ru(0001), with 3.8 OH per nm² (a model of ruthenium's native oxide)", "note": "Its binding on oxidised Ru has these doubts. The face has rearranged under the bound molecule, in that 1 of its Ru–O bonds parted. The binding includes that, and no barrier to it was searched for. In r²SCAN+rVV10 the sizes of the face's moments grow by 4 μB in all under the bound molecule, and the binding includes that change.", "r²SCAN+rVV10": -1.36, "rev-vdW-DF2": -0.78, "optB88-vdW": -0.86}, {"member": "amorphous MoO₃ with 4.1 OH per nm² (a model of molybdenum's native oxide)", "note": "Its binding on oxidised Mo has these doubts. The face has rearranged under the bound molecule, in that 1 of its Mo–O bonds parted. The binding includes that, and no barrier to it was searched for. D3's coefficients for Mo switch near these structures, by a step of about 0.18 eV for each such atom, so HSE06-D3(BJ)'s values are less sure.", "r²SCAN+rVV10": -0.33, "rev-vdW-DF2": -0.22, "optB88-vdW": -0.33, "HSE06-D3(BJ)": -0.15}, {"member": "amorphous Si₃N₄ with 4.3 NH₂ and 4.3 NH per nm²", "r²SCAN+rVV10": -0.41, "rev-vdW-DF2": -0.25, "optB88-vdW": -0.28, "HSE06-D3(BJ)": -0.44, "ωB97M-V": -0.67}, {"member": "amorphous WO₃ with 4.1 OH per nm² (a model of tungsten's native oxide)", "note": "Its binding on oxidised W has these doubts. D3's coefficients for W switch near these structures, by a step of about 0.13 eV for each such atom, so HSE06-D3(BJ)'s values are less sure.", "r²SCAN+rVV10": -0.77, "rev-vdW-DF2": -0.48, "optB88-vdW": -0.63, "HSE06-D3(BJ)": -0.23, "ωB97M-V": -0.8}, {"member": "bare C54-TiSi₂(001)", "note": "Its binding on TiSi₂(001) has these doubts. The face has rearranged under the bound molecule, in that 3 of its Si–Si bonds parted. The binding includes that, and no barrier to it was searched for.", "r²SCAN+rVV10": -2.49, "rev-vdW-DF2": -2.35, "optB88-vdW": -2.17}, {"member": "bare Co(0001)", "r²SCAN+rVV10": -0.95, "rev-vdW-DF2": -0.48, "optB88-vdW": -0.34}, {"member": "bare Cu(111)", "r²SCAN+rVV10": -0.31, "rev-vdW-DF2": 0.08, "optB88-vdW": 0.2}, {"member": "bare Mo(110)", "r²SCAN+rVV10": -2.04, "rev-vdW-DF2": -1.69, "optB88-vdW": -1.47}, {"member": "bare Pt(111)", "note": "Its binding on Pt(111) has these doubts. The program warned of the electronic state or energy of the bound molecule (unconfirmed nonmagnetic state).", "r²SCAN+rVV10": -1.35, "rev-vdW-DF2": -0.8, "optB88-vdW": -0.68}, {"member": "bare TiN(100)", "r²SCAN+rVV10": -2.42, "rev-vdW-DF2": -1.92, "optB88-vdW": -1.94}, {"member": "bare W(110)", "r²SCAN+rVV10": -2.33, "rev-vdW-DF2": -1.91, "optB88-vdW": -1.67}, {"member": "bare cubic TaN(100), distorted", "note": "Our TaN(100) has only three planes, which may be too few. ", "r²SCAN+rVV10": -3.23, "rev-vdW-DF2": -2.6, "optB88-vdW": -2.6}, {"member": "wurtzite CoO(0001) with 5.7 bridging OH per nm² (a model of cobalt's native oxide)", "note": "Its binding on oxidised Co has these doubts. The face has rearranged under the bound molecule, in that 2 of its Co–O bonds parted. The binding includes that, and no barrier to it was searched for. On the cobalt oxide, rev-vdW-DF2 and optB88-vdW nearly close the slab's gap (to 0.1 and 0.2 eV, against 0.9 in r²SCAN+rVV10 and 2.6 in HSE06-D3(BJ)), so their values there deserve less trust. For two layers' loss by heat they put the products 0.4 to 1.1 eV (18 to 36%) below r²SCAN+rVV10's, where HSE06-D3(BJ) put them 0.3 eV above.", "r²SCAN+rVV10": -1.35, "rev-vdW-DF2": -0.93, "optB88-vdW": -1.01, "HSE06-D3(BJ)": -1.11}], "agreement": {"margin": 0.05, "all methods": {"on_each_member's_sign": {"agree": 14, "disagree": 2}, "on_each_pair's_order": {"agree": 106, "disagree": 5, "too_close_to_tell": 9}}, "rev-vdW-DF2 against r²SCAN+rVV10": {"on_each_member's_sign": {"agree": 14, "disagree": 2}, "on_each_pair's_order": {"agree": 109, "disagree": 3, "too_close_to_tell": 8}, "mean_difference": 0.335, "mean_absolute_difference_as_percent_of_the_mean_size": 26.3, "mean_absolute_difference_in_changes_between_members_as_percent_of_their_mean_size": 19.7}, "optB88-vdW against r²SCAN+rVV10": {"on_each_member's_sign": {"agree": 14, "disagree": 2}, "on_each_pair's_order": {"agree": 108, "disagree": 3, "too_close_to_tell": 9}, "mean_difference": 0.374, "mean_absolute_difference_as_percent_of_the_mean_size": 28.1, "mean_absolute_difference_in_changes_between_members_as_percent_of_their_mean_size": 22.9}, "HSE06-D3(BJ) against r²SCAN+rVV10": {"on_each_member's_sign": {"agree": 5, "disagree": 0, "too_close_to_tell": 1}, "on_each_pair's_order": {"agree": 14, "disagree": 1}, "mean_difference": 0.165, "mean_absolute_difference_as_percent_of_the_mean_size": 34.2, "mean_absolute_difference_in_changes_between_members_as_percent_of_their_mean_size": 34.0}, "ωB97M-V against r²SCAN+rVV10": {"on_each_member's_sign": {"agree": 3, "disagree": 0}, "on_each_pair's_order": {"agree": 3, "disagree": 0}, "mean_difference": -0.167, "mean_absolute_difference_as_percent_of_the_mean_size": 23.7, "mean_absolute_difference_in_changes_between_members_as_percent_of_their_mean_size": 13.5}}}]}